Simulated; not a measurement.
{"formula": "Ga3Ge", "space_group": "P4/mmm", "property": "electric field gradients and quadrupole couplings", "method": {"name": "r²SCAN", "program": "dft", "known_error": "In our tests on 74 crystals, 83 quadrupole couplings of various elements lay typically 10% from the measured ones, and within 25% four times in five, though small ones can be far off."}, "notes": ["The gradients are for atoms at rest. Vzz is the tensor's principal value of largest size. A coupling is the size of eQVzz/h, for the isotope's tabulated quadrupole moment Q (Stone, IAEA, INDC(NDS)-0833, 2021). A site's number counts its element's sites in the structure's order."], "caution": "Some of these results are doubtful; see the notes after them.", "values": {"sites": {"Ga1": {"Vzz_1e21_V_per_m2": -1.57, "asymmetry": 0.03, "Vzz_axis": "along c (towards a neighbouring Ga)", "isotope": "69Ga", "quadrupole_coupling_size_MHz": 6.49, "highest_NQR_line_MHz": 3.24}, "Ga2": {"Vzz_1e21_V_per_m2": -1.36, "asymmetry": 0.14, "Vzz_axis": "along c (towards a neighbouring Ga)", "isotope": "69Ga", "quadrupole_coupling_size_MHz": 5.6, "highest_NQR_line_MHz": 2.81}, "Ge": {"Vzz_1e21_V_per_m2": null}}}, "structure": {"cell": {"a": 5.132, "c": 2.782}, "sites": [["Ga", "1a", 0, 0, 0], ["Ga", "2e", 0, 0.5, 0.5], ["Ge", "1c", 0.5, 0.5, 0]], "relaxed_in": "r²SCAN", "starting_structure": "a calculated one from the Alexandria database"}, "ground_state": {"method": "r²SCAN", "program": "dft", "energy_above_hull_meV_per_atom": 251, "magnetic_order": "none"}, "notes_on_the_results": {"notes": ["In 10²¹ V/m², Vzz comes out as −0.09 (asymmetry 0.74) at Ge. That isn't given as a value, since it changes much with the k-points.", "At Ga1, a coarser mesh of k-points changes the gradient by 7%.", "At Ga2, a coarser mesh of k-points changes the gradient by 7%.", "By Löwdin's projections, Ga1's p orbital along the axis of Vzz holds 0.63 electrons, and the two across it 0.58 each on average; Ga2's p orbital along the axis of Vzz holds 0.62 electrons, and the two across it 0.57 each on average. These counts move charge from anions to cations, so they compare only between sites with like neighbours, and to about 0.03 electron. In our tests an imbalance of under 0.2 electron followed the gradient poorly.", "The remaining notes are on the crystal's structure and ground state.", "The crystal's relaxation began in space group Pmm2 with 4 atoms in the primitive cell, and ended within 0.03 Å of the higher symmetry of space group P4/mmm."]}, "run_times": {"this_property": ["r²SCAN single point with electric field gradients, 2 runs (4 atoms): 13 s (5,408 k-points) and 31 s (13,200 k-points) on 16 vCPUs (AMD EPYC).", "r²SCAN single point (4 atoms, 2,754 k-points): 35 s on 4 vCPUs (AMD EPYC).", "Together these used 14 vCPU-minutes."]}}